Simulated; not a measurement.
{"formula": "Ba2NiTaO6", "space_group": "Fm-3m", "property": "optical response and colour of a metal", "method": {"name": "r²SCAN+U (U = 2.4 eV on Ni)", "program": "dft", "known_error": "In our tests on 21 metals, its reflectance near 633 nm missed the measured one by 4 percentage points in the median, but by 19 to 28 in copper, TiN and AuAl₂, and in an earlier test by 38 in VN."}, "notes": ["The spectrum is that of independent particles, without local fields or spin–orbit coupling. The free electrons' damping isn't calculated, but taken as 0.1 eV. The transitions between bands are smeared by 0.1 eV, and their lifetimes, which would smooth peaks and dips, are left out.", "A reflectance is a flat surface's at normal incidence, and the colour is that of its mirror reflection in daylight. They and ε are means over polarisations. The film is free-standing and has that mean ε, and the sunlight is AM1.5G. The sphere is far smaller than the wavelength, and a value for a range is a mean over photon energy. The dip is the lowest clear local minimum from 390 to 750 nm, and its place is only rough.", "These are the figures of the magnetic order that is given, and can change much with that order. The plasma energy and colour can be far off if the moments are false.", "The lowest plasmon is taken as the first energy at which ε₁ rises through zero with an ε₂ under 2, or under 5 if that zero is sharp. The strongest peak of energy loss can lie far higher.", "The remaining notes are on the crystal's structure and ground state.", "r²SCAN+U can choose the wrong magnetic order, or give one to a crystal that really has none."], "caution": "The crystal's structure or ground state is in some doubt; see the notes after the results.", "values": {"unscreened_plasma_energy_of_free_electrons_eV": 2.62, "lowest_plasmon_eV": 1.77, "interband_onset_eV": null, "width_of_clear_window_above_plasmon_eV": 2.34, "reflectance_percent": {"450 nm": 8, "550 nm": 5, "633 nm": 1, "650 nm": 1}, "permittivity_at_633_nm": {"ε1": 1.2, "ε2": 0.35}, "dip_in_reflectance": {"wavelength_nm": 640, "reflectance_percent": 1}, "interband_ε2": {"0.5 eV": 18, "0.75 eV": 9.1, "1 eV": 4.4, "1.25 eV": 3.1, "1.5 eV": 1.9, "2 eV": 0.26, "3 eV": 0.34, "5 eV": 0.78}, "colour_CIELAB": {"L*": 26, "a*": -7, "b*": -15, "C*": 17}, "sunlight_absorbed_by_an_opaque_piece_percent": 70, "daylight_through_a_10_nm_film_percent": 94, "absorption_of_a_small_sphere_in_water_um2_per_um3": {"400 to 700 nm": 3.5, "700 to 1350 nm": 29}, "mean_interband_ε2_from_800_to_2500_nm": 6.0}, "structure": {"cell": {"a": 8.064}, "sites": [["Ba", "8c", 0.25, 0.25, 0.25], ["Ni", "4a", 0, 0, 0], ["Ta", "4b", 0.5, 0.5, 0.5], ["O", "24e", 0.2533, 0, 0]], "relaxed_in": "r²SCAN+U (U = 2.4 eV on Ni)", "starting_structure": "a calculated one from the Open Quantum Materials Database"}, "ground_state": {"method": "r²SCAN+U", "program": "dft", "energy_above_hull_meV_per_atom": 68, "magnetic_order": "ferromagnetic"}, "notes_on_the_results": {"notes": ["With the transitions between bands, the lowest plasmon lies at 1.77 eV, where the mean ε₁ rises through zero and ε₂, with the free electrons' part, is 0.81.", "Up to 8 eV, the mean ε₂ of the transitions between bands has local peaks of 0.49 at 2.5 eV, 1.4 at 4.2 eV and 10 at 6.0 eV. It is already over 1 at 0.3 eV, the lowest energy that is looked at, so no onset is given. But it falls under 1 higher up. Counting only energies below 5 eV, it stays there longest from 1.71 eV, and that stretch ends at 4.11 eV. It stays under 1 from the plasmon up to 4.11 eV, which is a clear window of 2.34 eV.", "Between 0.5 and 5 eV, a small sphere of it in water absorbs with its most prominent peak at 1.36 eV, where its cross-section for each volume is 46 μm² per μm³ and ε is −2.3 + 2.6i. The sphere's plasmon needs ε₁ near −3.5 and a small ε₂.", "The remaining notes are on the crystal's structure and ground state.", "The crystal's relaxation began in space group I4/mmm with 10 atoms in the primitive cell, and ended within 0.03 Å of the higher symmetry of space group Fm-3m.", "The crystal comes out as a metal with its U, which suits insulators: a U favours moments, and an order of charges or orbitals that would open a gap can be missed."]}, "run_times": {"this_property": ["r²SCAN+U single point with independent-particle optics (10 atoms, 9×9×9 k-mesh, 62 empty bands, k·p interpolation between the k-points, spin-polarised): 36 min on 16 vCPUs (AMD EPYC)."]}}